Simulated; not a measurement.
{"formula": "K2Mo2O7", "space_group": "P-1", "property": "permittivity and refractive index", "units": {}, "notes": ["The starting structure is a measured one from the Crystallography Open Database, with 22 atoms in the primitive cell.", "The ground states with a U are in PBE+U (U = 4.38 eV on Mo).", "A method without structure_from relaxed the crystal itself. Its time sums all of its runs on this crystal, with any search of magnetic orders. A method with structure_from starts from that ground state, whose runs its time leaves out, and so does one with relaxed_again_from, which then relaxes the crystal by its own method. Runs on elements and free atoms, which many crystals share, are mostly left out too. Machines differ, so like runs' times can differ severalfold. K-points are counted before symmetry."], "notes_on_several_methods": [{"methods": ["B3LYP", "HSE06", "HSE06+D3", "HSEsol", "PBE0", "r²SCAN0", "r²SCANh"], "note": "The force constants come from a coarser k-mesh than usual, and are corrected by the change that r²SCAN shows between the two."}], "calculated": {"the local density approximation": [{"method": "LDA", "program": "dft", "structure_from": "LDA", "calculation": "the dielectric response", "qualified_as": {"refractive index": "of the electrons alone, at long wavelengths", "birefringence": "of the electrons alone, at long wavelengths; in size"}, "caution": "Some of these results are doubtful; see the notes after them.", "values": {"static permittivity": 11.5, "electronic permittivity": 3.65, "refractive index": 1.91, "birefringence": 0.271}, "details": {"static permittivity": "a mean over directions, with 8.4 along a, 13 across it in the plane of a and b, and 13.2 normal to that of the calculated P-1 cell", "electronic permittivity": "a mean over directions, with 3.33 along a, 3.9 across it in the plane of a and b, and 3.71 normal to that of the calculated P-1 cell", "refractive index": "a mean over directions, with 1.82 along a, 1.98 across it in the plane of a and b, and 1.93 normal to that of the calculated P-1 cell"}, "vCPU_hours": 0.15, "longest_run": "LDA DFPT Γ-point phonons, permittivity and Born charges with their ground state (22 atoms, 36 k-points, further k-points of its own for the field's response): 34 s on 16 vCPUs (AMD EPYC)", "notes_on_the_results": {"notes": ["The k-mesh may be coarse for the vibrations. It wasn't refined further, since a small error in their forces would change the static permittivity by under 4%."]}}], "GGAs": [{"method": "BLYP", "program": "dft", "structure_from": "BLYP", "calculation": "the dielectric response", "qualified_as": {"refractive index": "of the electrons alone, at long wavelengths", "birefringence": "of the electrons alone, at long wavelengths; in size"}, "values": {"static permittivity": 13.1, "electronic permittivity": 3.06, "refractive index": 1.75, "birefringence": 0.227}, "details": {"static permittivity": "a mean over directions, with 9.36 along a, 19.1 across it in the plane of a and b, and 10.9 normal to that of the calculated P-1 cell", "electronic permittivity": "a mean over directions, with 2.83 along a, 3.37 across it in the plane of a and b, and 2.99 normal to that of the calculated P-1 cell", "refractive index": "a mean over directions, with 1.68 along a, 1.83 across it in the plane of a and b, and 1.73 normal to that of the calculated P-1 cell"}, "vCPU_hours": 0.14, "longest_run": "BLYP DFPT Γ-point phonons, permittivity and Born charges with their ground state (22 atoms, 36 k-points, further k-points of its own for the field's response): 32 s on 16 vCPUs (AMD EPYC)"}, {"method": "PBE", "program": "dft", "structure_from": "PBE", "calculation": "the dielectric response", "qualified_as": {"refractive index": "of the electrons alone, at long wavelengths", "birefringence": "of the electrons alone, at long wavelengths; in size"}, "values": {"static permittivity": 12.2, "electronic permittivity": 3.13, "refractive index": 1.77, "birefringence": 0.232}, "details": {"static permittivity": "a mean over directions, with 9.14 along a, 17 across it in the plane of a and b, and 10.4 normal to that of the calculated P-1 cell", "electronic permittivity": "a mean over directions, with 2.9 along a, 3.45 across it in the plane of a and b, and 3.06 normal to that of the calculated P-1 cell", "refractive index": "a mean over directions, with 1.7 along a, 1.86 across it in the plane of a and b, and 1.75 normal to that of the calculated P-1 cell"}, "vCPU_hours": 2.7, "longest_run": "PBE DFPT Γ-point phonons, permittivity and Born charges with their ground state (22 atoms, 36 k-points): 10 min on 16 vCPUs (Intel Xeon)"}, {"method": "PBEsol", "program": "dft", "structure_from": "PBEsol", "calculation": "the dielectric response", "qualified_as": {"refractive index": "of the electrons alone, at long wavelengths", "birefringence": "of the electrons alone, at long wavelengths; in size"}, "values": {"static permittivity": 11.9, "electronic permittivity": 3.36, "refractive index": 1.83, "birefringence": 0.248}, "details": {"static permittivity": "a mean over directions, with 8.91 along a, 14.6 across it in the plane of a and b, and 12.2 normal to that of the calculated P-1 cell", "electronic permittivity": "a mean over directions, with 3.1 along a, 3.65 across it in the plane of a and b, and 3.33 normal to that of the calculated P-1 cell", "refractive index": "a mean over directions, with 1.76 along a, 1.91 across it in the plane of a and b, and 1.83 normal to that of the calculated P-1 cell"}, "vCPU_hours": 0.67, "longest_run": "PBEsol DFPT Γ-point phonons, permittivity and Born charges with their ground state (22 atoms, 36 k-points, further k-points of its own for the field's response): 2.5 min on 16 vCPUs (Intel Xeon)"}, {"method": "revPBE", "program": "dft", "structure_from": "revPBE", "calculation": "the dielectric response", "qualified_as": {"refractive index": "of the electrons alone, at long wavelengths", "birefringence": "of the electrons alone, at long wavelengths; in size"}, "caution": "Some of these results are doubtful; see the notes after them.", "values": {"static permittivity": 11.0, "electronic permittivity": 2.85, "refractive index": 1.69, "birefringence": 0.216}, "details": {"static permittivity": "a mean over directions, with 8.38 along a, 15 across it in the plane of a and b, and 9.55 normal to that of the calculated P-1 cell", "electronic permittivity": "a mean over directions, with 2.65 along a, 3.17 across it in the plane of a and b, and 2.72 normal to that of the calculated P-1 cell", "refractive index": "a mean over directions, with 1.63 along a, 1.78 across it in the plane of a and b, and 1.65 normal to that of the calculated P-1 cell"}, "vCPU_hours": 0.42, "longest_run": "revPBE DFPT Γ-point phonons, permittivity and Born charges with their ground state (22 atoms, 3×3×3 k-mesh, further k-points of its own for the field's response): 94 s on 16 vCPUs (Intel Xeon)", "notes_on_the_results": {"notes": ["Its relaxation moved far from the starting structure, so its bonding may differ from the real crystal's."]}}, {"method": "RPBE", "program": "dft", "structure_from": "RPBE", "calculation": "the dielectric response", "qualified_as": {"refractive index": "of the electrons alone, at long wavelengths", "birefringence": "of the electrons alone, at long wavelengths; in size"}, "caution": "Some of these results are doubtful; see the notes after them.", "values": {"static permittivity": 11.0, "electronic permittivity": 2.83, "refractive index": 1.68, "birefringence": 0.214}, "details": {"static permittivity": "a mean over directions, with 8.32 along a, 15.2 across it in the plane of a and b, and 9.52 normal to that of the calculated P-1 cell", "electronic permittivity": "a mean over directions, with 2.63 along a, 3.14 across it in the plane of a and b, and 2.71 normal to that of the calculated P-1 cell", "refractive index": "a mean over directions, with 1.62 along a, 1.77 across it in the plane of a and b, and 1.65 normal to that of the calculated P-1 cell"}, "vCPU_hours": 0.21, "longest_run": "RPBE DFPT Γ-point phonons, permittivity and Born charges with their ground state (22 atoms, 3×3×3 k-mesh, further k-points of its own for the field's response): 47 s on 16 vCPUs (Intel Xeon)", "notes_on_the_results": {"notes": ["Its relaxation moved far from the starting structure, so its bonding may differ from the real crystal's."]}}], "GGAs with dispersion forces": [{"method": "PBE+D3", "program": "dft", "structure_from": "PBE+D3", "calculation": "the dielectric response", "qualified_as": {"refractive index": "of the electrons alone, at long wavelengths", "birefringence": "of the electrons alone, at long wavelengths; in size"}, "values": {"static permittivity": 10.8, "electronic permittivity": 3.27, "refractive index": 1.81, "birefringence": 0.238}, "details": {"static permittivity": "a mean over directions, with 7.93 along a, 14.5 across it in the plane of a and b, and 9.99 normal to that of the calculated P-1 cell", "electronic permittivity": "a mean over directions, with 3.03 along a, 3.57 across it in the plane of a and b, and 3.21 normal to that of the calculated P-1 cell", "refractive index": "a mean over directions, with 1.74 along a, 1.89 across it in the plane of a and b, and 1.79 normal to that of the calculated P-1 cell"}, "vCPU_hours": 3.9, "longest_run": "PBE+D3 DFPT Γ-point phonons, permittivity and Born charges with their ground state (22 atoms, 36 k-points): 15 min on 16 vCPUs (Intel Xeon)"}, {"method": "revPBE+D3", "program": "dft", "structure_from": "revPBE+D3", "calculation": "the dielectric response", "qualified_as": {"refractive index": "of the electrons alone, at long wavelengths", "birefringence": "of the electrons alone, at long wavelengths; in size"}, "values": {"static permittivity": 10.5, "electronic permittivity": 3.19, "refractive index": 1.79, "birefringence": 0.236}, "details": {"static permittivity": "a mean over directions, with 7.73 along a, 14.4 across it in the plane of a and b, and 9.34 normal to that of the calculated P-1 cell", "electronic permittivity": "a mean over directions, with 2.95 along a, 3.5 across it in the plane of a and b, and 3.11 normal to that of the calculated P-1 cell", "refractive index": "a mean over directions, with 1.72 along a, 1.87 across it in the plane of a and b, and 1.76 normal to that of the calculated P-1 cell"}, "vCPU_hours": 0.13, "longest_run": "revPBE+D3 DFPT Γ-point phonons, permittivity and Born charges with their ground state (22 atoms, 36 k-points, further k-points of its own for the field's response): 29 s on 16 vCPUs (AMD EPYC)"}], "meta-GGAs": [{"method": "r²SCAN", "program": "dft", "structure_from": "r²SCAN", "calculation": "the dielectric response", "qualified_as": {"refractive index": "of the electrons alone, at long wavelengths", "birefringence": "of the electrons alone, at long wavelengths; in size"}, "values": {"static permittivity": 10.4, "electronic permittivity": 3.14, "refractive index": 1.77, "birefringence": 0.219}, "details": {"static permittivity": "a mean over directions, with 7.84 along a, 13.6 across it in the plane of a and b, and 9.89 normal to that of the calculated P-1 cell", "electronic permittivity": "a mean over directions, with 2.92 along a, 3.41 across it in the plane of a and b, and 3.1 normal to that of the calculated P-1 cell", "refractive index": "a mean over directions, with 1.71 along a, 1.85 across it in the plane of a and b, and 1.76 normal to that of the calculated P-1 cell"}, "vCPU_hours": 0.18, "longest_run": "r²SCAN DFPT Γ-point phonons, permittivity and Born charges with their ground state (22 atoms, 36 k-points, further k-points of its own for the field's response): 40 s on 16 vCPUs (AMD EPYC)"}, {"method": "r²SCAN", "program": "dft", "structure_from": "r²SCAN+rVV10", "calculation": "the dielectric response", "qualified_as": {"refractive index": "of the electrons alone, at long wavelengths", "birefringence": "of the electrons alone, at long wavelengths; in size"}, "values": {"electronic permittivity": 3.25, "refractive index": 1.8, "birefringence": 0.229}, "details": {"electronic permittivity": "a mean over directions, with 3.02 along a, 3.5 across it in the plane of a and b, and 3.24 normal to that of the calculated P-1 cell", "refractive index": "a mean over directions, with 1.74 along a, 1.87 across it in the plane of a and b, and 1.8 normal to that of the calculated P-1 cell"}, "vCPU_hours": 0.97, "longest_run": "r²SCAN+rVV10 finite-difference Γ-point phonons with their ground state (22 atoms, 36 k-points): 3.3 min on 16 vCPUs (AMD EPYC)", "time_is_shared_with": ["r²SCAN+rVV10"]}, {"method": "r²SCAN", "program": "dft", "structure_from": "r²SCAN+D4", "calculation": "the dielectric response", "qualified_as": {"refractive index": "of the electrons alone, at long wavelengths", "birefringence": "of the electrons alone, at long wavelengths; in size"}, "values": {"electronic permittivity": 3.19, "refractive index": 1.79, "birefringence": 0.223}, "details": {"electronic permittivity": "a mean over directions, with 2.97 along a, 3.45 across it in the plane of a and b, and 3.16 normal to that of the calculated P-1 cell", "refractive index": "a mean over directions, with 1.72 along a, 1.86 across it in the plane of a and b, and 1.78 normal to that of the calculated P-1 cell"}, "vCPU_hours": 1.2, "longest_run": "r²SCAN+D4 finite-difference Γ-point phonons with their ground state (22 atoms, 36 k-points): 4.5 min on 16 vCPUs (AMD EPYC)", "time_is_shared_with": ["r²SCAN+D4"]}, {"method": "r²SCAN+D3", "program": "dft", "structure_from": "r²SCAN+D3", "calculation": "the dielectric response", "qualified_as": {"refractive index": "of the electrons alone, at long wavelengths", "birefringence": "of the electrons alone, at long wavelengths; in size"}, "values": {"static permittivity": 10.5, "electronic permittivity": 3.22, "refractive index": 1.79, "birefringence": 0.225}, "details": {"static permittivity": "a mean over directions, with 7.74 along a, 12.8 across it in the plane of a and b, and 11 normal to that of the calculated P-1 cell", "electronic permittivity": "a mean over directions, with 2.99 along a, 3.47 across it in the plane of a and b, and 3.2 normal to that of the calculated P-1 cell", "refractive index": "a mean over directions, with 1.73 along a, 1.86 across it in the plane of a and b, and 1.79 normal to that of the calculated P-1 cell"}, "vCPU_hours": 0.8, "longest_run": "r²SCAN+D3 DFPT Γ-point phonons, permittivity and Born charges with their ground state (22 atoms, 36 k-points, further k-points of its own for the field's response): 3.0 min on 16 vCPUs (Intel Xeon)"}, {"method": "r²SCAN+D4", "program": "dft", "structure_from": "r²SCAN+D4", "calculation": "the dielectric response", "values": {"static permittivity": 10.4}, "details": {"static permittivity": "a mean over directions, with 7.74 along a, 13.1 across it in the plane of a and b, and 10.5 normal to that of the calculated P-1 cell"}, "vCPU_hours": 1.2, "longest_run": "r²SCAN+D4 finite-difference Γ-point phonons with their ground state (22 atoms, 36 k-points): 4.5 min on 16 vCPUs (AMD EPYC)", "time_is_shared_with": ["r²SCAN"]}, {"method": "r²SCAN+rVV10", "program": "dft", "structure_from": "r²SCAN+rVV10", "calculation": "the dielectric response", "values": {"static permittivity": 10.6}, "details": {"static permittivity": "a mean over directions, with 7.79 along a, 12.6 across it in the plane of a and b, and 11.5 normal to that of the calculated P-1 cell"}, "vCPU_hours": 0.97, "longest_run": "r²SCAN+rVV10 finite-difference Γ-point phonons with their ground state (22 atoms, 36 k-points): 3.3 min on 16 vCPUs (AMD EPYC)", "time_is_shared_with": ["r²SCAN"]}], "functionals with a Hubbard U": [{"method": "PBE+U", "program": "dft", "structure_from": "PBE+U", "calculation": "the dielectric response", "qualified_as": {"refractive index": "of the electrons alone, at long wavelengths", "birefringence": "of the electrons alone, at long wavelengths; in size"}, "values": {"static permittivity": 12.1, "electronic permittivity": 3.13, "refractive index": 1.77, "birefringence": 0.224}, "details": {"static permittivity": "a mean over directions, with 8.96 along a, 16.7 across it in the plane of a and b, and 10.6 normal to that of the calculated P-1 cell", "electronic permittivity": "a mean over directions, with 2.9 along a, 3.43 across it in the plane of a and b, and 3.06 normal to that of the calculated P-1 cell", "refractive index": "a mean over directions, with 1.7 along a, 1.85 across it in the plane of a and b, and 1.75 normal to that of the calculated P-1 cell"}, "vCPU_hours": 2.0, "longest_run": "PBE+U DFPT Γ-point phonons, permittivity and Born charges with their ground state (22 atoms, 36 k-points): 7.6 min on 16 vCPUs (AMD EPYC)"}], "hybrid functionals": [{"method": "B3LYP", "program": "dft", "structure_from": "B3LYP", "calculation": "the dielectric response", "qualified_as": {"refractive index": "of the electrons alone, at long wavelengths", "birefringence": "of the electrons alone, at long wavelengths; in size"}, "values": {"static permittivity": 11.8, "electronic permittivity": 2.89, "refractive index": 1.7, "birefringence": 0.186}, "details": {"static permittivity": "a mean over directions, with 8.57 along a, 16.7 across it in the plane of a and b, and 10.1 normal to that of the calculated P-1 cell", "electronic permittivity": "a mean over directions, with 2.7 along a, 3.12 across it in the plane of a and b, and 2.84 normal to that of the calculated P-1 cell", "refractive index": "a mean over directions, with 1.64 along a, 1.77 across it in the plane of a and b, and 1.69 normal to that of the calculated P-1 cell"}, "vCPU_hours": 28, "longest_run": "B3LYP DFPT Γ-point phonons with their ground state (22 atoms, 12 k-points): 1.7 h on 16 vCPUs (AMD EPYC)"}, {"method": "HSE06", "program": "dft", "structure_from": "HSE06", "calculation": "the dielectric response", "qualified_as": {"refractive index": "of the electrons alone, at long wavelengths", "birefringence": "of the electrons alone, at long wavelengths; in size"}, "values": {"static permittivity": 11.2, "electronic permittivity": 2.9, "refractive index": 1.7, "birefringence": 0.183}, "details": {"static permittivity": "a mean over directions, with 8.43 along a, 15.4 across it in the plane of a and b, and 9.76 normal to that of the calculated P-1 cell", "electronic permittivity": "a mean over directions, with 2.72 along a, 3.13 across it in the plane of a and b, and 2.85 normal to that of the calculated P-1 cell", "refractive index": "a mean over directions, with 1.65 along a, 1.77 across it in the plane of a and b, and 1.69 normal to that of the calculated P-1 cell"}, "vCPU_hours": 9.7, "longest_run": "HSE06 DFPT Γ-point phonons with their ground state (22 atoms, 12 k-points): 20 min on 16 vCPUs (AMD EPYC)"}, {"method": "HSE06+D3", "program": "dft", "structure_from": "HSE06+D3", "calculation": "the dielectric response", "qualified_as": {"refractive index": "of the electrons alone, at long wavelengths", "birefringence": "of the electrons alone, at long wavelengths; in size"}, "values": {"static permittivity": 9.98, "electronic permittivity": 3.04, "refractive index": 1.74, "birefringence": 0.189}, "details": {"static permittivity": "a mean over directions, with 7.28 along a, 13 across it in the plane of a and b, and 9.67 normal to that of the calculated P-1 cell", "electronic permittivity": "a mean over directions, with 2.86 along a, 3.26 across it in the plane of a and b, and 3.01 normal to that of the calculated P-1 cell", "refractive index": "a mean over directions, with 1.69 along a, 1.81 across it in the plane of a and b, and 1.74 normal to that of the calculated P-1 cell"}, "vCPU_hours": 6.4, "longest_run": "HSE06+D3 DFPT Γ-point phonons with their ground state (22 atoms, 12 k-points): 17 min on 16 vCPUs (AMD EPYC)"}, {"method": "HSEsol", "program": "dft", "structure_from": "HSEsol", "calculation": "the dielectric response", "qualified_as": {"refractive index": "of the electrons alone, at long wavelengths", "birefringence": "of the electrons alone, at long wavelengths; in size"}, "values": {"static permittivity": 10.9, "electronic permittivity": 3.04, "refractive index": 1.74, "birefringence": 0.192}, "details": {"static permittivity": "a mean over directions, with 8.25 along a, 13.9 across it in the plane of a and b, and 10.5 normal to that of the calculated P-1 cell", "electronic permittivity": "a mean over directions, with 2.85 along a, 3.25 across it in the plane of a and b, and 3.01 normal to that of the calculated P-1 cell", "refractive index": "a mean over directions, with 1.69 along a, 1.8 across it in the plane of a and b, and 1.74 normal to that of the calculated P-1 cell"}, "vCPU_hours": 17, "longest_run": "HSEsol DFPT Γ-point phonons with their ground state (22 atoms, 12 k-points): 54 min on 16 vCPUs (AMD EPYC)"}, {"method": "PBE0", "program": "dft", "structure_from": "PBE0", "calculation": "the dielectric response", "qualified_as": {"refractive index": "of the electrons alone, at long wavelengths", "birefringence": "of the electrons alone, at long wavelengths; in size"}, "values": {"static permittivity": 11.2, "electronic permittivity": 2.9, "refractive index": 1.7, "birefringence": 0.182}, "details": {"static permittivity": "a mean over directions, with 8.47 along a, 15.3 across it in the plane of a and b, and 9.76 normal to that of the calculated P-1 cell", "electronic permittivity": "a mean over directions, with 2.72 along a, 3.12 across it in the plane of a and b, and 2.85 normal to that of the calculated P-1 cell", "refractive index": "a mean over directions, with 1.65 along a, 1.77 across it in the plane of a and b, and 1.69 normal to that of the calculated P-1 cell"}, "vCPU_hours": 22, "longest_run": "PBE0 DFPT Γ-point phonons with their ground state (22 atoms, 12 k-points): 75 min on 16 vCPUs (Intel Xeon)"}, {"method": "r²SCAN0", "program": "dft", "structure_from": "r²SCAN0", "calculation": "the dielectric response", "qualified_as": {"refractive index": "of the electrons alone, at long wavelengths", "birefringence": "of the electrons alone, at long wavelengths; in size"}, "values": {"static permittivity": 10.0, "electronic permittivity": 2.92, "refractive index": 1.71, "birefringence": 0.177}, "details": {"static permittivity": "a mean over directions, with 7.57 along a, 13.2 across it in the plane of a and b, and 9.36 normal to that of the calculated P-1 cell", "electronic permittivity": "a mean over directions, with 2.75 along a, 3.13 across it in the plane of a and b, and 2.89 normal to that of the calculated P-1 cell", "refractive index": "a mean over directions, with 1.66 along a, 1.77 across it in the plane of a and b, and 1.7 normal to that of the calculated P-1 cell"}, "vCPU_hours": 20, "longest_run": "r²SCAN0 DFPT Γ-point phonons with their ground state (22 atoms, 12 k-points): 63 min on 16 vCPUs (AMD EPYC)"}, {"method": "r²SCANh", "program": "dft", "structure_from": "r²SCANh", "calculation": "the dielectric response", "qualified_as": {"refractive index": "of the electrons alone, at long wavelengths", "birefringence": "of the electrons alone, at long wavelengths; in size"}, "values": {"static permittivity": 10.3, "electronic permittivity": 3.04, "refractive index": 1.74, "birefringence": 0.199}, "details": {"static permittivity": "a mean over directions, with 7.72 along a, 13.4 across it in the plane of a and b, and 9.64 normal to that of the calculated P-1 cell", "electronic permittivity": "a mean over directions, with 2.84 along a, 3.27 across it in the plane of a and b, and 3 normal to that of the calculated P-1 cell", "refractive index": "a mean over directions, with 1.69 along a, 1.81 across it in the plane of a and b, and 1.73 normal to that of the calculated P-1 cell"}, "vCPU_hours": 22, "longest_run": "r²SCANh DFPT Γ-point phonons with their ground state (22 atoms, 12 k-points): 77 min on 16 vCPUs (Intel Xeon)"}]}}